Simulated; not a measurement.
{"step": "CoCp(CO)2* → CoCp(CO)* + CO*", "covered_by": "CH3*, 8 in the cell, or 5.4 a nm²", "abbreviations": {"Cp": "cyclopentadienyl, C5H5"}, "face": "CoSi₂(111)", "about": "Part of a network of reactions for the thermal atomic layer deposition of CoSi2 on itself. The slab was cut from the crystal at rev-vdW-DF2's lattice (a = 5.349 Å), and is 10.7 Å thick, with its lowest 50% of atoms held and Si outermost. In rev-vdW-DF2 it had the lowest surface energy of 18 endings of 9 low-index faces that aren't polar, each in its smallest cell, at chemical potentials midway between those of the film's equilibria with its two neighbouring solids. In rev-vdW-DF2's tests of this slab with Cl, CO and an adatom, a finer k-mesh than the energies' moved an energy of adsorption by up to 0.02 eV (1.6%), a wider cell (where the site was the same) by 0.01 eV (1.2%), and more held layers by 0.09 eV (7.5%), where the percentages are of those energies' mean size.", "method": "Plane-wave PAW DFT in our DFT code. rev-vdW-DF2 made the structures and vibrations, from starts that learned potentials proposed, and r²SCAN+rVV10, optB88-vdW and RPBE are single points on those structures. optB88-vdW is close kin to rev-vdW-DF2, so their agreement shows little. RPBE has no dispersion, so it binds large fragments too weakly, to the slab and to each other. A star marks what is adsorbed. Energies are electronic, with no zero-point energy unless they say so. PET-MAD ran with D3 dispersion. The slab is Co48Si96, with its lowest 72 atoms held, in a cell of 1.49 nm² by 27.5 Å, with a dipole correction. Its k-mesh is 2×2 shifted for structures and 3×3 shifted for energies, which are extrapolated from a Gaussian smearing of 0.2 eV. Each energy had a search for lower electronic states. rev-vdW-DF2's also tested for a magnet, and the other methods have spin only where it found one. In a bond or a structure the slab's atoms are marked (s) and the layer's (l), and z is from the slab's highest atom under the layer alone. Atoms count as bonded within 1.22 times the sum of their covalent radii plus 0.1 Å, and hollows of different stacking aren't told apart. Wavenumbers are with the slab held still, so by the reduced mass the stretch of a bond to one of its atoms is too low, by up to about half where that atom is much the lighter. The layer is held still too, so the stretch of a heavy atom's bond to one of its light atoms can be several times too low. The layer's copies are spectators, and whatever the equation names is added to them. Every structure has that same count, which stay whole on the slab but are arranged anew, and its energy is taken against the layer alone, as its own search arranged it, which needn't be the lowest way. What is added can squeeze the spectators into the rest of a small cell, which can cost more than on a wide face at this coverage. Only a metal atom that is added, bare or in a complex, may bond to spectators, and not if one of its ligands is their like. Any other bond to one counts as another species, and so as another step. Whether such a layer would form, or last at a process's temperature, isn't tested here. Each reactant and product is at its lowest found, in a cell of its own with the whole layer. But CoCp(CO)2* was sought by landing the free molecule, so a lower form may lie behind a barrier. A path may pass through such a form, and the values still count from the given one.", "the_layer_alone_in_rev-vdW-DF2": {"copies_by_their_bonds": {"C to 1 Si": 8}, "it_rebuilds_the_face": "It moves atoms of the slab by up to about 0.9 Å."}, "search": "The learned potential PET-MAD began 18 scans and 40 guesses with the bonds half made, tried tops in 64 further arrangements of the spectators, and refined the lowest. DFT tried 3 of its lowest paths, and a lower one may exist. Moves between sites, of the spectators too, are taken to be faster than the step.", "known_errors": ["Against 15 barriers of small molecules on Ru, Rh, Ir and NiAl, derived from measurements (three are those of functionals that match molecular beams, one of them RPBE), the mean absolute error was 0.41 eV (46% of the mean size) in rev-vdW-DF2, 0.50 (55%) in r²SCAN+rVV10, 0.35 (39%) in optB88-vdW and 0.16 (18%) in RPBE. On average rev-vdW-DF2 put the 7 from the gas 0.56 eV (77%) too low, the 5 splittings on the surface 0.29 eV (31%) too low and the 3 recombinations 0.28 eV (22%) too high. In rev-vdW-DF2, 29 differences between them of over 0.2 eV (0.87 on average) were 58% off, and 86% had the right sign. So rev-vdW-DF2 missed our pass mark (0.2 eV and 25%, with differences under 50% off and 85% right in sign). RPBE met it. Trends between faces are barely tested. No measured case had a halogen, a precursor or a large ligand, or was on Mo or a silicide.", "In all 26 whole reactions that were checked against tabulated enthalpies (of metal halides, carbonyls and RuO₄), all four methods put the way from the gaseous precursor to the film too far uphill, by a mean 1.6 to 1.9 eV a molecule (47% to 57% of the mean size). Their spread doesn't show this error, and how it's shared among the steps is unknown.", "That check is of clean faces. Among spectators only two values were checked, water's binding among O on Ru and CO's barrier to burning among O on Rh (with 0.44 of a layer, against the measured 0.5), and the mean absolute error was 0.18 eV (20% of the mean size) in rev-vdW-DF2, 0.33 (37%) in r²SCAN+rVV10, 0.18 (21%) in optB88-vdW and 0.27 (30%) in RPBE. These are too few for a pass.", "A lower arrangement may exist. A fragment that is no step's reactant has seldom had such a start.", "Of 161 random states and tops on covered faces, a search twice as long from another seed found one lower by over 0.1 eV for 29 (18%), by 1.12 eV at most, and only a higher one for 25. It found one for 1 of the 2 that had none.", "In 14 random cases with no spin in the narrower cells, VASP's r²SCAN+rVV10 gave the saddles' heights over their two ends within 0.008 eV of this program's on average (1.0% of their mean size), and 0.04 eV at worst."], "outcome": "The top is a saddle that was converged on DFT's forces, with a negative curvature along its mode. DFT relaxations from its two sides gave the structures before and after it. Those could stop at 0.05 eV/Å, so either may be a shelf and no true minimum.", "top_above_the_reactants_eV": {"covered": {"rev-vdW-DF2": 0.23, "r²SCAN+rVV10": 0.22, "optB88-vdW": 0.2, "RPBE": 0.15, "range": "0.08 eV, 40% of their mean size (0.03 eV without RPBE)"}, "clean": {"rev-vdW-DF2": 0.85, "r²SCAN+rVV10": 0.96, "optB88-vdW": 0.88, "RPBE": 1.04}}, "top_above_the_free_molecule_eV": {"covered": {"rev-vdW-DF2": -0.97, "r²SCAN+rVV10": -1.03, "optB88-vdW": -1.13, "RPBE": 1.02, "range": "2.15 eV, 207% of their mean size (0.16 eV without RPBE)", "signs": "differ, but only by RPBE's"}, "clean": {"rev-vdW-DF2": -0.48, "r²SCAN+rVV10": -0.66, "optB88-vdW": -0.44, "RPBE": 1.09}}, "rise_of_the_top_from_the_clean_face_eV": {"rev-vdW-DF2": -0.49, "r²SCAN+rVV10": -0.37, "optB88-vdW": -0.69, "RPBE": -0.08, "range": "0.61 eV, 150% of their mean size (0.32 eV without RPBE)", "signs": "agree"}, "entrance": "PET-MAD pressed the molecule through the layer onto the slab and lifted it off in several ways, and DFT relaxed only the highest point of the lowest one or two, with the height of its centre held and springs that keep its bonds from stretching far, which can raise it. A point whose layer then moved by over 0.8 Å is passed over, so the easiest way in may be lower. It lay 3.3 Å from the slab, and at -0.33 eV against the free molecule in rev-vdW-DF2. So no clear barrier over the gas was seen, but the potential may hide one further in. The layer moved by up to 0.6 Å in that relaxation, so a point further in may lie higher.", "rates": {"about": "By transition-state theory, at kT/h over the highest in free energy of the top and the two sides, with no tunnelling, diffusion or count of equivalent paths. Where two fragments meet, a constant is per site, and is to be multiplied by both coverages. The adsorbate's atoms vibrate harmonically on a rigid slab, with imaginary modes and those under 50 cm⁻¹ raised to that, which understates the entropy of what is loosely bound. They leave out the layer's own vibrations and the entropy of its arrangements. The products apart have no energy here, so no rise to them is counted.", "°C": [200, 300, 400], "forward": {"rev-vdW-DF2_zero_point_change_to_the_top_eV": 0.0, "rev-vdW-DF2_prefactor_over_the_top_at_300_°C_per_s": "1.1e+13", "log10_rate_constant_per_s": {"rev-vdW-DF2": [10.5, 11.0, 11.3], "r²SCAN+rVV10": [10.7, 11.1, 11.4], "optB88-vdW": [10.9, 11.3, 11.6], "RPBE": [11.4, 11.7, 11.9], "range": [0.9, 0.7, 0.6], "range_without_RPBE": [0.4, 0.3, 0.3]}}, "from_the_gas": {"about": "Of an ideal gas that is trapped at every collision, and then either leaves or takes this step, on 15 sites a nm². It assumes a free way to where the path begins, which may be a ready hole in the layer, so the real chance may be orders of magnitude lower.", "collisions_per_site_and_s_at_10_Pa": [6000.0, 5500.0, 5000.0], "log10_chance_per_collision_if_the_way_in_is_free": {"rev-vdW-DF2": [0.0, 0.0, -0.1], "r²SCAN+rVV10": [0.0, 0.0, -0.1], "optB88-vdW": [0.0, 0.0, 0.0], "RPBE": [-17.8, -15.8, -14.4], "range": [17.8, 15.8, 14.4], "range_without_RPBE": [0.0, 0.0, 0.1]}}}, "in_rev-vdW-DF2": {"apart": {"CoCp(CO)2*": "Co to 1 Co and 1 Si; C to 1 Si; C to 1 Co and 1 Si; O to 1 Si"}, "along_the_path": {"before": {"eV_against_the_top_on_the_structures_mesh": -0.19, "parting_Co1–C14_Å": 2.01, "bonded": "Co to 1 Co and 1 Si; C to 1 Co and 1 Si; O to 1 Si; C to 1 Si"}, "top": {"eV_against_the_top_on_the_structures_mesh": 0.0, "parting_Co1–C14_Å": 2.76, "bonded": "Co to 1 Co and 1 Si; C to 1 Co and 1 Si; O to 1 Si; C to 1 Si"}, "after": {"eV_against_the_top_on_the_structures_mesh": 0.0, "parting_Co1–C14_Å": 3.0, "bonded": "Co to 1 Co and 1 Si; C to 1 Co and 1 Si; O to 1 Si; C to 1 Si"}}, "at_the_top": {"bonds_to_the_slab_Å": {"Co1–Si(s)": [2.34], "Co1–Co(s)": [2.54], "C12–Co(s)": [1.9], "C12–Si(s)": [2.17], "O13–Si(s)": [1.83], "C14–Si(s)": [1.87]}, "own_bonds_Å": {"Co1–C2": 2.14, "Co1–C4": 2.08, "C2–C4": 1.44, "Co1–C6": 2.06, "C4–C6": 1.43, "Co1–C8": 2.08, "C6–C8": 1.43, "Co1–C10": 2.16, "C2–C10": 1.41, "C8–C10": 1.43, "Co1–C12": 1.73, "C12–O13": 1.3, "C14–O15": 1.16}, "bader_charge_e": -1.43, "bader_charges_e": {"Co1": 0.41, "C2": -0.12, "C4": -0.12, "C6": -0.09, "C8": -0.1, "C10": -0.1, "C12": 0.26, "O13": -1.29, "C14": 0.51, "O15": -1.09}, "work_function_eV": {"the_layer_alone": 4.21, "with_it": 4.14}, "wavenumbers_cm-1": "42i 67 73 89 105 132 159 165 184 279 314 342 360 363 382 396 477 505 576 581 691 787 808 819 820 827 879 893 987 1009 1047 1051 1113 1245 1317 1339 1342 1400 1418 1877 3137 3140 3155 3161 3170", "to_the_nearest_spectators_Å": ["H5–H(l) 2.21", "H5–H(l) 2.26", "H7–H(l) 2.42"], "structure_Å": "Co1 0.00 0.00 1.96; C2 1.81 0.64 2.90; H3 2.74 0.88 2.39; C4 0.72 1.55 3.15; H5 0.70 2.61 2.90; C6 -0.31 0.82 3.81; H7 -1.27 1.22 4.13; C8 0.14 -0.53 3.97; H9 -0.43 -1.34 4.42; C10 1.46 -0.63 3.42; H11 2.08 -1.52 3.39; C12 -1.59 -0.42 1.40; O13 -2.83 -0.50 1.75; C14 0.25 -2.74 1.84; O15 0.14 -3.31 2.85; Co(s) -0.88 -0.59 -0.36; Si(s) 0.38 1.35 0.09; Si(s) -3.20 -0.58 -0.04; Si(s) 0.37 -2.48 -0.01; H(l) 2.74 3.26 2.34; H(l) -0.48 4.42 2.26; H(l) -2.37 2.26 2.24"}}, "notes": ["In RPBE the reactant lies above the free molecule at this structure, so barriers and rates from that state mean little there."], "doubts": ["Some of these results are doubtful; see the notes after them."], "notes_on_the_results": {"doubts": ["CoCp(CO)2*, with the layer, moves an atom of the slab by about 0.92 Å, so it doesn't simply lie on the face as that was cut.", "The top, with the layer, moves an atom of the slab by about 0.92 Å, so it doesn't simply lie on the face as that was cut."]}, "run_times": ["a search for a fragment's layers with the learned potential PET-MAD (224 atoms): 6,232 s on 16 vCPUs (AMD EPYC).", "anneals by molecular dynamics, and relaxations with a learned potential, and not DFT (176 atoms): 115 s on one shared H100.", "relaxations with a learned potential, and not DFT (176 atoms): 1 s on one shared H100.", "rev-vdW-DF2 relaxation of a slab in our DFT code, 5 runs (176 atoms): 101 to 606 s each on 16 vCPUs (AMD EPYC, Intel Xeon).", "rev-vdW-DF2 single point on a slab in our DFT code, with a search for lower electronic states, 3 runs (176 to 191 atoms): 101 to 895 s each on 16 vCPUs (AMD EPYC, Intel Xeon).", "a search for a fragment's poses with the learned potential PET-MAD (159 atoms): 2,742 s on 16 vCPUs (AMD EPYC).", "a search for a step's saddles with the learned potential PET-MAD, 2 runs (159 to 191 atoms): 3,822 to 5,248 s each on 16 vCPUs (AMD EPYC).", "a search for a fragment's poses among spectators with the learned potential PET-MAD (191 atoms): 4,740 s on 16 vCPUs (AMD EPYC).", "rev-vdW-DF2 search for a saddle and its ends in our DFT code, with the learned potential PET-MAD choosing the steps (191 atoms): 2,037 s on 16 vCPUs (AMD EPYC).", "r²SCAN+rVV10 single point on a slab in our DFT code, with a search for lower electronic states, 2 runs (176 to 191 atoms): 321 to 411 s each on 16 vCPUs (AMD EPYC).", "optB88-vdW single point on a slab in our DFT code, with a search for lower electronic states, 2 runs (176 to 191 atoms): 92 to 136 s each on 16 vCPUs (AMD EPYC).", "RPBE single point on a slab in our DFT code, with a search for lower electronic states, 2 runs (176 to 191 atoms): 73 to 74 s each on 16 vCPUs (AMD EPYC, Intel Xeon).", "rev-vdW-DF2 force constants of an adsorbate by finite differences in our DFT code, 3 runs (191 atoms): 948 to 1,305 s each on 16 vCPUs (AMD EPYC, Intel Xeon)."]}